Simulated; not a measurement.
{"formula": "Pd8ZnSi2", "space_group": "C2/m", "property": "orbital make-up of the electronic states", "method": {"name": "r²SCAN, with Löwdin's projections of the states", "program": "our DFT code", "known_error": "In our tests on 61 crystals, our DFT code and VASP agreed within 0.05 eV on a centre and 1 point on a share nine times in ten, but another choice of orbitals often changes a share by 10 to 60% of itself, and typically moves a centre by 0.1 eV, or by 0.3 for an early metal's d and 0.7 for a metal's p."}, "notes": ["Our DFT code projects the states on free atoms' orbitals, made orthogonal by Löwdin's method, and our own script averages over energy, so counts and shares are approximate.", "A shell's centre is the mean energy of the middle 80% of its filled states, over all its element's atoms, and its marks are the means around their 10% and 90% points. Its count includes its share of the bonds, so a formally empty shell has one too.", "In our tests against measurement (in arXiv:1505.05245 and arXiv:2007.11150), r²SCAN put the d states of Zn and Cd 1.6 to 3.2 eV too high.", "Energies are from the Fermi level, and states are counted down to −12 eV, or −17 for Zn 3d and Si 3p. A shell may have gaps between its marks, so its centre is a mean and needn't be a level. Weight in a distant band can pull a mark far out, and the centre too.", "Densities of states are of both spins, and are converged to about 5%, except beside narrow peaks and in dips. Those at the Fermi level are averaged over about 0.1 eV, so beside a steep edge they take in its tail.", "The rest of the states lies in shells that aren't named, such as most elements' outer s, or in no orbital, as between the atoms. Most metals' empty p shells aren't projected on, so their neighbours' counts and shares take in part of that weight."], "values": {"filled_shells": {"Pd 4d": {"electrons_per_atom": 9.4, "centre_eV": -3.08, "lower_mark_eV": -5.3, "upper_mark_eV": -1.2}, "Zn 3d": {"electrons_per_atom": 10.0, "centre_eV": -7.06, "lower_mark_eV": -7.2, "upper_mark_eV": -6.3}, "Si 3p": {"electrons_per_atom": 2.6, "centre_eV": -4.75, "lower_mark_eV": -6.4, "upper_mark_eV": -1.1}}, "states_at_the_fermi_level_per_eV_per_atom": 0.37, "mean_states_per_eV_per_atom_in_ranges_from_the_fermi_level": {"−1.5 to 0 eV": 0.82, "−0.3 to 0 eV": 0.34, "0 to 0.3 eV": 0.38, "0 to 1.5 eV": 0.3}, "shares_at_the_fermi_level_percent": {"Pd 4d": 51, "Si 3p": 19, "the rest": 31}, "states_at_the_fermi_level_per_eV_per_atom_of_its_element": {"Pd 4d": 0.26, "Zn 3d": 0.008, "Si 3p": 0.38}}, "structure": {"cell": {"a": 14.501, "b": 3.932, "c": 5.963, "beta": 109.39}, "sites": [["Pd", "4i", 0.0951, 0, 0.4732], ["Pd", "4i", 0.1752, 0, 0.9631], ["Pd", "4i", 0.3017, 0, 0.6886], ["Pd", "4i", 0.4687, 0, 0.2357], ["Zn", "2a", 0, 0, 0], ["Si", "4i", 0.3176, 0, 0.3061]], "relaxed_in": "r²SCAN", "starting_structure": "a calculated one from the Alexandria database"}, "ground_state": {"method": "r²SCAN", "program": "our DFT code", "energy_above_hull_meV_per_atom": 46, "magnetic_order": "none"}, "notes_on_the_results": {"notes": ["Within 1.5 eV of the Fermi level the density of states, per eV and atom and averaged over about 0.1 eV, is highest (1.74) at −1.25 eV. Within 1.5 eV of the Fermi level it is lowest (0.19) at the upper end of that range."]}, "run_times": {"this_property": ["Our DFT code, r²SCAN single point with density of states (11 atoms, 567 k-points, 3,468-point k-mesh for the density of states): 83 s on 16 vCPUs (AMD EPYC)."]}}